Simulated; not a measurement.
{"formula": "Ca6ZnGa", "space_group": "I4/mmm", "property": "electric field gradients and quadrupole couplings", "method": {"name": "r²SCAN", "program": "dft", "known_error": "In our tests on 74 crystals, 83 quadrupole couplings of various elements lay typically 10% from the measured ones, and within 25% four times in five, though small ones can be far off."}, "notes": ["The gradients are for atoms at rest. Vzz is the tensor's principal value of largest size. A coupling is the size of eQVzz/h, for the isotope's tabulated quadrupole moment Q (Stone, IAEA, INDC(NDS)-0833, 2021). A site's number counts its element's sites in the structure's order."], "caution": "Some of these results are doubtful; see the notes after them.", "values": {"sites": {"Ca1": {"Vzz_1e21_V_per_m2": -0.09, "asymmetry": 0.0, "isotope": "43Ca", "quadrupole_coupling_size_MHz": 0.085, "highest_NQR_line_MHz": 0.018}, "Ca2": {"Vzz_1e21_V_per_m2": -0.54, "asymmetry": 0.12, "isotope": "43Ca", "quadrupole_coupling_size_MHz": 0.528, "highest_NQR_line_MHz": 0.113}, "Zn": {"Vzz_1e21_V_per_m2": -1.6, "asymmetry": 0.0, "isotope": "67Zn", "quadrupole_coupling_size_MHz": 4.72, "highest_NQR_line_MHz": 1.42}, "Ga": {"Vzz_1e21_V_per_m2": 1.2, "asymmetry": 0.0, "Vzz_axis": "along c", "isotope": "69Ga", "quadrupole_coupling_size_MHz": 4.96, "highest_NQR_line_MHz": 2.48}}}, "structure": {"cell": {"a": 5.296, "c": 18.958}, "sites": [["Ca", "4e", 0, 0, 0.2504], ["Ca", "8g", 0, 0.5, 0.092], ["Zn", "2a", 0, 0, 0], ["Ga", "2b", 0, 0, 0.5]], "relaxed_in": "r²SCAN", "starting_structure": "a calculated one from the Alexandria database"}, "ground_state": {"method": "r²SCAN", "program": "dft", "energy_above_hull_meV_per_atom": 27, "magnetic_order": "none"}, "notes_on_the_results": {"notes": ["By Löwdin's projections, Ga's p orbital along the axis of Vzz holds 0.99 electrons, and the two across it 0.98 each on average. These counts move charge from anions to cations, so they compare only between sites with like neighbours, and to about 0.03 electron. In our tests an imbalance of under 0.2 electron followed the gradient poorly.", "At Ca1, Ca2 and Zn, a coarser mesh of k-points may change the gradient by up to a quarter, or by 0.04 × 10²¹ V/m² where it is small."]}, "run_times": {"this_property": ["r²SCAN single point with electric field gradients (8 atoms, 1,728 k-points): 15 s on 16 vCPUs (AMD EPYC).", "r²SCAN single point with electric field gradients (8 atoms, 800 k-points): 21 s on 4 vCPUs (AMD EPYC).", "r²SCAN single point (8 atoms, 392 k-points): 17 s on 4 vCPUs (AMD EPYC).", "Together these used 6.5 vCPU-minutes."]}}